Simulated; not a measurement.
{"formula": "KYbW2O8", "space_group": "C2/c", "property": "relaxed structure and ground state", "method": {"name": "vdW-DF-cx", "program": "VASP 6.6.1", "in_general": "The crystal is relaxed with density functional theory in VASP, a plane-wave PAW code, using vdW-DF-cx, a nonlocal van der Waals functional, with spin. DFT starts from a learned potential's guess (PET-MAD or PET-OMat) where that lies near the starting structure, and from the starting structure too where the guess goes far. A few collinear magnetic orders are tried wherever a moment survives, and the relaxation keeps the starting symmetry unless such an order lowers it. All this is at 0 K, for perfectly ordered crystals, without zero-point energy, spin–orbit coupling or a Hubbard U. VASP gives the energies, forces and stresses, and our own optimiser moves the atoms and the cell, with the stress corrected for the finite cutoff.", "caveats": ["The ground state's runs didn't search the filling of the open d or f shell, so a state of lower energy, perhaps with a gap, may have been missed."]}, "notes": ["Yb's 4f electrons are in the valence. Functionals often place such levels poorly, and we haven't tested vdW-DF-cx on them."], "values": {"volume_Å3_per_atom": 12.91, "density_g_per_cm3": 7.59, "formation_energy_eV_per_atom": -2.509, "band_gap_eV": 0.0, "magnetic_order": "ferromagnetic", "net_spin_moment_μB_per_formula_unit": 1.0, "largest_atomic_spin_moment_μB": 0.83}, "structure": {"cell": {"a": 10.603, "b": 10.29, "c": 7.472, "beta": 130.52}, "sites": [["K", "4e", 0, 0.2015, 0.25], ["Yb", "4e", 0, 0.7718, 0.25], ["W", "8f", 0.1978, 0.4986, 0.7339], ["O", "8f", 0.0229, 0.3906, 0.9698], ["O", "8f", 0.1236, 0.0823, 0.6872], ["O", "8f", 0.1916, 0.4252, 0.4457], ["O", "8f", 0.2236, 0.1604, 0.1251]], "relaxed_in": "vdW-DF-cx", "starting_structure": "a calculated one from the Materials Project", "before_relaxation": {"space_group": "C2/c", "cell": {"a": 11.215, "b": 10.847, "c": 7.488, "beta": 131.01}, "sites": [["K", "4e", 0, 0.2136, 0.25], ["Yb", "4e", 0, 0.7749, 0.25], ["W", "8f", 0.1947, 0.4967, 0.7015], ["O", "8f", 0.01, 0.3902, 0.961], ["O", "8f", 0.1493, 0.1068, 0.7021], ["O", "8f", 0.1848, 0.4412, 0.4371], ["O", "8f", 0.1944, 0.1422, 0.1247]]}}, "notes_on_the_results": {"notes": ["Relaxed KYbW₂O₈: space group C2/c, 24 atoms in the primitive cell, 12.91 Å³ per atom, 7.59 g/cm³", "Neighbours: K has 12 O at 2.78 to 3.36 Å [2 more O at 3.83 Å]. Yb has 8 O (6 at 2.23 to 2.31 and 2 at 2.69 Å). W has 6 O at 1.80 to 2.24 Å [WO₆ octahedron, uneven bonds, angles 72 to 105°]. O1 has 2 W at 1.97 and 2.10 Å, 1 Yb at 2.24 Å and 1 K at 2.98 Å. O2 has 1 W at 1.80 Å, 1 Yb at 2.23 Å and 2 K at 2.89 and 3.36 Å. O3 has 2 W at 1.81 and 2.24 Å (134° apart) and 2 K at 2.78 and 2.81 Å. O4 has 1 W at 1.83 Å, 2 Yb at 2.31 and 2.69 Å and 1 K at 3.09 Å. The shortest W–W distance is 3.28 Å, Yb–W 3.53 Å, K–W 3.67 Å and K–Yb 3.75 Å.", "DFT ends in this structure both from the starting structure and from a learned potential's guess.", "Formation energy: −2.509 eV per atom, from bcc K (space group Im-3m), fcc Yb (space group Fm-3m), bcc W (space group Im-3m) and O₂ molecules.", "Magnetism: ferromagnetic, with a net moment of 1.00 μB per formula unit (μ₀M = 0.075 T). The moments within atomic spheres, whose radii are about 0.4 of each atom's shortest bond and so grow with it, are Yb 0.83, O1 0.03 μB.", "This is the lowest state found from eight collinear starts. On the structure relaxed from parallel spins, rougher runs with fewer k-points give the states these energies in meV per Yb, by the share of Yb–Yb pairs that are opposed: parallel, 0; half at 4.07 Å and half at 6.00 Å, +12.1; none at 4.07 Å and all at 6.00 Å, +15.3; all at 4.07 Å and all at 6.00 Å, +19.8. The list leaves out further states, from +29 up.", "Band gap (vdW-DF-cx): none, so it is a metal. Its Fermi level lies less than 0.1 eV below a gap of about 3.0 eV, with 2 holes between them for every 24 atoms. The density of states at the Fermi level, averaged over about 0.1 eV, is 0.99 per eV per atom. Its spin polarisation is 100%, in favour of the minority spin. It is a half-metal: the majority spin has a gap of 3.42 eV, with the Fermi level 0.34 eV above the gap's lower edge."]}, "run_times": {"this_calculation": ["The learned potential PET-MAD, first guess at the structure, which DFT may not use (24 atoms): 14 s on 4 vCPUs (AMD EPYC).", "VASP, vdW-DF-cx single point, 14 runs: from 5.2 min (24 atoms, 48 k-points, light settings) to 5.4 h (24 atoms, 192 k-points, spin-polarised) on 32 vCPUs, summing to 25 h.", "The learned potential PET-OMat, finite-difference Hessian to precondition DFT's relaxation, 4 runs: from 12 s (24 atoms) to 19 s (48 atoms) on 4 vCPUs (AMD EPYC), summing to 58 s.", "VASP, vdW-DF-cx relaxation, 3 runs (24 atoms, spin-polarised): from 29 min (3×3×3 k-mesh, 5 steps) to 7.5 h (60 k-points, 9 steps) on 32 vCPUs (AMD EPYC), summing to 9.9 h.", "VASP, vdW-DF-cx relaxation, unfinished (48 atoms, 32 k-points, spin-polarised): 5.0 h on 32 vCPUs (AMD EPYC).", "VASP, vdW-DF-cx single point, unfinished (48 atoms, 96 k-points, spin-polarised): 10 h on 32 vCPUs (Intel Xeon).", "VASP, vdW-DF-cx single point with band energies, 2 runs (24 atoms, 192 k-points, spin-polarised): 70 min (bands at 173 k-points) and 3.5 h (bands at 193 k-points) on 32 vCPUs (Intel Xeon).", "Together these used 1750 vCPU-hours."]}}